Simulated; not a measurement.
{"formula": "CsGdTeS", "space_group": "P-6m2", "property": "altermagnetism and spin splitting", "method": {"name": "r²SCAN+rVV10", "program": "dft", "known_error": "Its classing of a given order agreed with a second analysis for all 137 antiferromagnets in our tests, so it is as sure as the calculated order and structure."}, "notes": ["These values belong to the calculated collinear order, which may well not be the real one, and another order would have others.", "The values leave out spin–orbit coupling.", "The remaining notes are on the crystal's structure and ground state.", "The gap in r²SCAN+rVV10 is typically 20 to 30% too narrow, by our tests.", "With spin–orbit coupling a gap in r²SCAN+rVV10 is usually too narrow, so it needn't be nearer the real one than the gap without.", "r²SCAN+rVV10 can choose the wrong magnetic order, or give one to a crystal that really has none."], "structure": {"cell": {"a": 4.297, "c": 16.958}, "sites": [["Cs", "1a", 0, 0, 0], ["Cs", "1d", "1/3", "2/3", 0.5], ["Gd", "2i", "2/3", "1/3", 0.2281], ["Te", "2g", 0, 0, 0.3366], ["S", "2h", "1/3", "2/3", 0.1472]], "relaxed_in": "r²SCAN+rVV10", "starting_structure": "a calculated one from the Open Quantum Materials Database"}, "values": {"is_altermagnet": false, "largest_spin_moment_within_a_sphere_μB": 6.99, "best_other_order_less_best_altermagnet_meV_per_magnetic_atom": -1.5}, "ground_state": {"method": "r²SCAN+rVV10", "program": "dft", "energy_above_hull_meV_per_atom": 33, "magnetic_order": "antiferromagnetic"}, "notes_on_the_results": {"notes": ["In the calculated order, spins are opposed in 2/3 of the Gd–Gd pairs at 4.30 Å. The real crystal's pattern can be another.", "It isn't an altermagnet, since a translation takes one spin's atoms to the other's, which makes the two spins' bands the same at every k-point. Of the orders that were searched, the best altermagnet lies 1.5 meV per Gd higher. That compares the best order of each sort on the structure and k-points of the search's rougher runs, and so leaves out what each gains by relaxing."]}}